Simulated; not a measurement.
{"formula": "Eu2W3O12", "space_group": "C2/c", "property": "electric field gradients and quadrupole couplings", "method": {"name": "r²SCAN", "program": "dft", "known_error": "In our tests on 74 crystals, none a known magnet or with a U, 83 quadrupole couplings lay typically 10% from the measured ones, but small ones can be far off, and in four salts with nearly degenerate d orbitals Fe's Mössbauer splittings were mostly 1.6 to 3 times too large."}, "notes": ["The gradients are for atoms at rest. Vzz is the tensor's principal value of largest size. A coupling is the size of eQVzz/h, for the isotope's tabulated quadrupole moment Q (Stone, IAEA, INDC(NDS)-0833, 2021). A site's number counts its element's sites in the structure's order.", "Spin–orbit coupling is left out, which can move the gradients at and beside Eu and W. In our tests it moved some heavy elements' by next to nothing, and Bi's in Bi₂Se₃ by over half.", "We haven't compared a gradient at W1 and W2 with measurement, so the known error doesn't cover it.", "The gradients are those of the magnetic state, whose order, uneven filling of the orbitals or slight distortion can give a site a gradient or an asymmetry that the structure's symmetry forbids. Where it makes a site's atoms differ, the largest is given. An NQR line leaves out the hyperfine field of that order, which would split it.", "The remaining notes are on the crystal's structure and ground state.", "r²SCAN puts Eu's filled 4f levels too high, which narrows the gap of a compound of divalent Eu or closes it, and its volume can be 5% too small. It also binds trivalent Eu too weakly, by about 0.6 eV for each Eu atom beyond its usual error, in our test against measurement.", "Beside the open 4f shell of trivalent Ce, Eu or Yb, the gap in r²SCAN usually opens at the 4f levels, and was 4 to 8 times too narrow in our tests on five oxides.", "r²SCAN can choose the wrong magnetic order, or give one to a crystal that really has none."], "caution": "Some of these results are doubtful; see the notes after them.", "values": {"sites": {"Eu": {"Vzz_1e21_V_per_m2": null}, "W1": {"Vzz_1e21_V_per_m2": -22.5, "asymmetry": 0.59}, "W2": {"Vzz_1e21_V_per_m2": 26.7, "asymmetry": 0.73}, "O1": {"Vzz_1e21_V_per_m2": 2.25, "asymmetry": 0.53, "Vzz_axis": "at 14° to its shortest bond (to W)", "isotope": "17O", "quadrupole_coupling_size_MHz": 1.39, "highest_NQR_line_MHz": 0.398}, "O2": {"Vzz_1e21_V_per_m2": 3.19, "asymmetry": 0.43, "Vzz_axis": "at 13° to its shortest bond (to W)", "isotope": "17O", "quadrupole_coupling_size_MHz": 1.98, "highest_NQR_line_MHz": 0.573}, "O3": {"Vzz_1e21_V_per_m2": -3.02, "asymmetry": 0.84, "Vzz_axis": "at 82° to its shortest bond (to W)", "isotope": "17O", "quadrupole_coupling_size_MHz": 1.87, "highest_NQR_line_MHz": 0.508}, "O4": {"Vzz_1e21_V_per_m2": 3.71, "asymmetry": 0.1, "Vzz_axis": "towards a neighbouring W", "isotope": "17O", "quadrupole_coupling_size_MHz": 2.3, "highest_NQR_line_MHz": 0.688}, "O5": {"Vzz_1e21_V_per_m2": 1.86, "asymmetry": 0.57, "Vzz_axis": "towards a neighbouring W", "isotope": "17O", "quadrupole_coupling_size_MHz": 1.15, "highest_NQR_line_MHz": 0.328}, "O6": {"Vzz_1e21_V_per_m2": -0.84, "asymmetry": 0.85, "Vzz_axis": "at 87° to its shortest bond (to W)", "isotope": "17O", "quadrupole_coupling_size_MHz": 0.517, "highest_NQR_line_MHz": 0.14}}}, "structure": {"cell": {"a": 7.68, "b": 11.411, "c": 11.499, "beta": 109.36}, "sites": [["Eu", "8f", 0.1642, 0.1234, 0.0926], ["W", "4e", 0, 0.8679, 0.25], ["W", "8f", 0.1458, 0.3926, 0.5542], ["O", "8f", 0.0552, 0.2833, 0.444], ["O", "8f", 0.0568, 0.4642, 0.9204], ["O", "8f", 0.1256, 0.2106, 0.8896], ["O", "8f", 0.1375, 0.0453, 0.456], ["O", "8f", 0.1675, 0.0424, 0.7209], ["O", "8f", 0.2262, 0.3183, 0.6986]], "relaxed_in": "r²SCAN", "starting_structure": "a measured one from the Crystallography Open Database"}, "ground_state": {"method": "r²SCAN", "program": "dft", "energy_above_hull_meV_per_atom": 0, "magnetic_order": "ferromagnetic", "kind_of_order_is_decided_in_this_method": false}, "notes_on_the_results": {"notes": ["In 10²¹ V/m², Vzz comes out as −5.03 (asymmetry 0.26) at Eu. That isn't given as a value, since the f shell isn't half full, and this calculation can't be relied on for which of its orbitals are filled.", "By Löwdin's projections, O2's p orbital along the axis of Vzz holds 1.57 electrons, and the two across it 1.68 each on average; O3's p orbital along the axis of Vzz holds 1.68 electrons, and the two across it 1.60 each on average; O4's p orbital along the axis of Vzz holds 1.55 electrons, and the two across it 1.68 each on average. These counts move charge from anions to cations, so they compare only between sites with like neighbours, and to about 0.03 electron. In our tests an imbalance of under 0.2 electron followed the gradient poorly.", "Where the asymmetry is near 1, Vzz's sign and axis say little.", "The remaining notes are on the crystal's structure and ground state.", "Its Eu has a moment of about 6 μB, which marks it as trivalent, or nearly so. The real trivalent ion has no moment in its ground state, since its orbital moment, which is left out here, cancels its spin. r²SCAN also puts its one empty majority-spin 4f level at or just above the Fermi level, which closes any real gap or makes it far too narrow.", "The magnetic order is undecided, since the lowest states are too close to rank with confidence."]}, "run_times": {"this_property": ["r²SCAN single point with electric field gradients (34 atoms, 96 k-points, spin-polarised): 2.9 min on 16 vCPUs (AMD EPYC).", "r²SCAN single point (34 atoms, 96 k-points, spin-polarised): 3.0 min on 16 vCPUs (AMD EPYC).", "Together these used 95 vCPU-minutes."]}}